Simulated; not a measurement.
{"property": "capture of carriers at a defect's level", "host": "Hf₀.₅Zr₀.₅O₂ in hafnia's polar orthorhombic form, with Hf and Zr in alternate (001) planes", "formula": "HfZrO4", "space_group": "Pc", "defect": "Al on a site of Zr next to Y on a site of Hf", "symbol": "Al_Zr–Y_Hf", "level": "(-1/-2)", "series": ["Capture at the levels of Al_Zr–Y_Hf in Hf₀.₅Zr₀.₅O₂ in hafnia's polar orthorhombic form, with Hf and Zr in alternate (001) planes", "Capture at the (-1/-2) level of Al_Zr in Hf₀.₅Zr₀.₅O₂ in hafnia's polar orthorhombic form, with Hf and Zr in alternate (001) planes, alone and with a neighbouring defect", "Capture at the (-1/-2) level of Y_Hf in Hf₀.₅Zr₀.₅O₂ in hafnia's polar orthorhombic form, with Hf and Zr in alternate (001) planes, alone and with a neighbouring defect"], "method": "Every value is calculated by DFT, and not measured, in our plane-wave PAW DFT code. Each is under its method's name: the screened hybrid HSE06; DD-r²SCAN, which is r²SCAN with a share of 1/ε∞ = 0.205 of unscreened exact exchange; the middle-range hybrid HISS; or plain r²SCAN, whose gap is too narrow. The cell has 144 sites, on r²SCAN's lattice, with one mean-value k-point and smooth cutoffs centred on 510 eV (HSE06 and HISS) and 540 eV (DD-r²SCAN and r²SCAN). Each charge's start came from a search of many sites, shapes and spins in r²SCAN and HSE06, on an earlier build. HSE06 relaxed those starts. To find two states that a downhill path joins, one charge's structure is then given the other charge and relaxed. Each method relaxed both states at those spins, and followed each along the line through the minima, with closed shells kept unpolarised. Lower electronic states were searched for at both minima's structures, and not at the other points. The points take a looser SCF tolerance than the default, which moved a test's energy by under 0.2 meV. Where the carrier leaves its orbital on the defect, the difference of the two curves is extended as a straight line. Levels have Kumagai and Oba's correction (Phys. Rev. B 89, 195205), and count from that method's own band edges. The ions beyond the cell are added, as a second vibration that a point charge displaces, to the relaxation energies, Huang–Rhys factors, light, barriers and cross-sections. Cross-sections follow Alkauskas, Yan and Van de Walle (Phys. Rev. B 90, 075202), on each method's anharmonic curves. All take HSE06's electron–phonon coupling with the bands within 26 meV of the edge, uncorrected for the cell's charge, and a point charge's Sommerfeld factor at HSE06's harmonic mean mass. That analysis is by our own code. There is no spin–orbit coupling, dispersion term, vibrational entropy or narrowing of the gap by vibrations.", "lab_check": {"result": "This kind missed most of the marks that were set before it was compared with measurements. Only its levels passed. The figures are HSE06's, mostly for Si, Ge and GaN, and no gate oxide or silicon nitride was checked.", "levels": "Passed in HSE06 and DD-r²SCAN, and missed in the other two. 55 of 57 were found, and missed by 0.13 eV on average (10% of the gap), and by up to 0.67. DD-r²SCAN's missed by 0.13, HISS's by 0.18 and r²SCAN's by 0.28. Differences within a host missed by 0.14 eV, which is 90% of their mean size, though those over 0.2 eV had the right sign in 93% of pairs. The only three in oxides (Ga₂O₃ and ZnO) were all about 0.4 eV too shallow (34 to 71% of their depth). HSE06's gaps of GaN and AlN are 8% too narrow, and the other hybrids' 5 to 16% too wide. Oxides' gaps may be further off.", "relaxation_energies": "Missed. 20 were too large by 0.17 eV on average (53% of the measured mean), as an offset and not a factor, and the other hybrids' were larger still. In GaN about 0.07 eV of that comes from how the measured ones are defined. Changes within a host were good to 28%, and those over 0.1 eV had the right sign in 96% of pairs. Ten phonon energies were 37% too low, largely as they leave out the ions beyond the cell.", "light": "Missed. All 16 energies were too low, by 0.45 eV on average (17%; DD-r²SCAN's missed by 12% and HISS's by 11%) and by up to 1.3 in ZnO, though changes over 0.2 eV within a host all had the right sign. Ten widths in GaN were within 11% on average, but their order was unreliable.", "cross_sections": "Missed badly. 30 of 44 got a value. The 16 that release under three times their relaxation energy were off by a median factor of 10, and by up to 10⁵. The other 14 were off by a median factor of about 6,000, and by up to 10¹⁰ or more, nearly all too low, as were all 7 at attractive centres.", "barriers": "Missed. The cross-sections' own had a value for only 11, which missed by 0.02 eV on average, or as much as their size. Of the 16 classical barriers on the curves, 8 were under 0.1 eV, and the rest were 0.12 to 2.3 eV. So a high barrier or a small cross-section here doesn't show that the real capture is slow."}, "known_error": "A random sample, of 69 levels of 25 defects, was repeated in HSE06 in a cell about twice as large, at one k-point. In gaps over 2 eV the levels moved by 0.3% of the gap on average, the relaxation energies by 1.5% of their mean and the barriers by 5% of theirs. In narrower gaps those were 1.3%, 7% and 27%, the last mostly in a few cases. Cross-sections typically moved under twofold, but at worst by over 10⁵ (in Ge). By the later, fuller set of those repeats, about one in nine distances between the minima, and one in seven Huang–Rhys factors, moved by 10% or more. Searching 26 crossings in all coordinates changed their barriers by about 20% of their mean, and lowered 5 by over 0.1 eV. In a small cell, VASP's HSE06 repeated 172 sums of the two relaxation energies to 0.3% of their mean in the wider gaps, and to 0.5% in the narrower. In one more it ended in another electronic state, and was 55% higher. A barrier that rests on an extended curve is rough. Searching 61 defects again, with three times the random moves, found a lower state at 7 of their 183 stable charges (4%).", "definitions": "Q is the mass-weighted distance along the straight line from the higher charge's minimum (x = 0) to the lower's (x = 1). A charge's relaxation energy is its energy at the other's structure above its own minimum. Its phonon energy is from the cell's curvature along Q about that minimum, and its Huang–Rhys factor counts the phonons in its relaxation. A barrier on the curves is the least classical energy at which the two states meet, with the carrier at its band's edge. Tunnelling or a crossing off the line can make a real activation energy far lower, and a repulsive centre's field adds to it. Marcus's is (released − λ)²/4λ, for the mean relaxation energy λ, where the two are within twofold. A capture is inverted if it releases more than the final charge's relaxation energy. Light's energies are vertical ones, between the level and that band's edge. They're given where they lie in the gap and both charges keep the carrier on the defect, and don't show that it glows. A width is at half height, for a Gaussian. It takes one vibration along the line for all those in the cell, and so is narrower than they would give wherever soft and stiff ones both take part. A cross-section is for direct capture by many phonons alone, into one final structure, and is the coefficient over √(3kT/m), with the density-of-states mass. It leaves out capture through excited or hydrogen-like states, other vibrations, Auger capture and light, so a real one can be far larger. The carrier is taken to be in its band, though many oxides trap holes by themselves. A host's atom between the sites, with an empty site beside it, has sometimes just swung aside by about 1 Å, with its bonds whole. A small v is a vacancy.", "notes_with_values_in_HSE06_unless_they_name_another_method": ["In this host HSE06 traps a hole with no defect, about 0.35 eV from its band's edge. So a defect binds one only by as much as its level is deeper than that.", "Some of these results are doubtful; see the notes after them."], "band_gap_eV": {"HSE06": 5.62, "DD-r²SCAN": 6.33, "HISS": 6.49, "r²SCAN": 4.47}, "level_above_valence_band_eV": {"HSE06": 1.26, "DD-r²SCAN": 1.69, "HISS": 1.84, "r²SCAN": 0.57}, "distance_between_the_minima_u½Å": {"HSE06": 2.83, "DD-r²SCAN": 2.89, "HISS": 2.95, "r²SCAN": 2.51}, "longest_move_of_an_atom_Å": {"HSE06": 0.2, "DD-r²SCAN": 0.2, "HISS": 0.22, "r²SCAN": 0.19}, "part_of_each_relaxation_energy_from_ions_beyond_the_cell_eV": 0.29, "states": [{"charge": -1, "net_spin_μB": 1, "structure_in_HSE06": "One Y lies on a 7-fold site of Hf, with 7 O at 2.13 to 2.43 Å. One Al lies 0.36 Å from a 7-fold site of Zr, with 6 O at 1.91 to 2.01 Å. Those two atoms are 3.92 Å apart.", "relaxation_is_a_rough_one_from_an_extended_curve_in": "HSE06 and r²SCAN", "relaxation_energy_eV": {"HSE06": 1.31, "DD-r²SCAN": 1.39, "HISS": 1.57, "r²SCAN": 1.02}, "phonon_energy_meV": {"HSE06": 33, "DD-r²SCAN": 33, "HISS": 34, "r²SCAN": 31}, "Huang_Rhys_factor": {"HSE06": 35.0, "DD-r²SCAN": 37.0, "HISS": 41.0, "r²SCAN": 27.0}}, {"charge": -2, "net_spin_μB": 0, "structure_in_HSE06": "One Y lies on a 7-fold site of Hf, with 8 O at 2.14 to 3.07 Å. One Al lies 0.30 Å from a 7-fold site of Zr, with 6 O at 1.86 to 2.10 Å. Those two atoms are 3.65 Å apart.", "relaxation_energy_eV": {"HSE06": 1.51, "DD-r²SCAN": 1.56, "HISS": 1.64, "r²SCAN": 1.31}, "phonon_energy_meV": {"HSE06": 39, "DD-r²SCAN": 39, "HISS": 39, "r²SCAN": 40}, "Huang_Rhys_factor": {"HSE06": 35.0, "DD-r²SCAN": 36.0, "HISS": 38.0, "r²SCAN": 29.0}}], "electron_capture": {"reaction": "Al_Zr–Y_Hf(-1) + e⁻ → Al_Zr–Y_Hf(-2)", "centre": "repulsive", "energy_released_eV": {"HSE06": 4.36, "DD-r²SCAN": 4.64, "HISS": 4.66, "r²SCAN": 3.9}, "Marcus's_barrier_eV": {"HSE06": 1.53, "DD-r²SCAN": 1.69, "HISS": 1.45, "r²SCAN": 1.61}, "emitted_light_eV": {"HSE06": 2.85, "DD-r²SCAN": 3.08, "HISS": 3.02, "r²SCAN": 2.59}, "its_width_at_0_K_eV": {"HSE06": 0.6, "DD-r²SCAN": 0.6, "HISS": 0.61, "r²SCAN": 0.59}, "absorbed_light_that_frees_the_carrier_eV": {"DD-r²SCAN": 6.03, "HISS": 6.23}, "direct_multiphonon_cross_section_at_300_K_cm²": {"HSE06": "under 1e-24", "DD-r²SCAN": "under 1e-24", "HISS": "under 1e-24", "r²SCAN": "under 1e-24"}, "in_HSE06": {"coupling_eV_per_u½Å": 0.011, "coupling_taken_at": "Al_Zr–Y_Hf(-1)", "Sommerfeld_factor_at_300_K": 0.015}}, "hole_capture": {"reaction": "Al_Zr–Y_Hf(-2) + h⁺ → Al_Zr–Y_Hf(-1)", "centre": "attractive", "energy_released_eV": {"HSE06": 1.26, "DD-r²SCAN": 1.69, "HISS": 1.84, "r²SCAN": 0.57}, "barrier_rests_on_an_extended_curve_in": "HSE06, DD-r²SCAN, HISS and r²SCAN", "barrier_on_the_curves_eV": {"HSE06": 0.0, "DD-r²SCAN": 0.02, "HISS": 0.01, "r²SCAN": 0.06}, "Marcus's_barrier_eV": {"HSE06": 0.0, "DD-r²SCAN": 0.01, "HISS": 0.01, "r²SCAN": 0.08}, "emitted_light_eV": {"DD-r²SCAN": 0.3, "HISS": 0.26}, "absorbed_light_that_frees_the_carrier_eV": {"HSE06": 2.77, "DD-r²SCAN": 3.25, "HISS": 3.47, "r²SCAN": 1.88}, "doubts_on_the_cross_section": "A value over 1.7e-14 cm² passes what s-wave scattering allows at 300 K, so it only shows that the capture is very fast.", "direct_multiphonon_cross_section_at_300_K_cm²": {"HSE06": 4.1e-13, "DD-r²SCAN": 2.6e-13, "HISS": 3.1e-13, "r²SCAN": 4.7e-14}, "its_range_among_the_hybrids_in_decades": 0.2, "in_HSE06": {"coupling_eV_per_u½Å": 0.031, "coupling_taken_at": "Al_Zr–Y_Hf(-1)", "Sommerfeld_factor_at_300_K": 18.0, "coefficient_at_300_K_cm³_per_s": 3e-06, "cross_section_cm²": {"150 K": 9.2e-13, "450 K": 2.4e-13}, "its_activation_energy_near_300_K_eV": -0.03}}, "agreement_between_methods": {"the_level_lies": {"in the gap's lower half": "HSE06, DD-r²SCAN, HISS and r²SCAN"}, "the_lower_barrier_on_the_curves_is": {"the hole's": "HSE06, DD-r²SCAN, HISS and r²SCAN"}, "the_electron's_capture_is": {"inverted": "HSE06, DD-r²SCAN, HISS and r²SCAN"}, "the_hole's_capture_is": {"not inverted": "HSE06 and r²SCAN", "inverted": "DD-r²SCAN and HISS"}, "range_of_λ_among_the_hybrids_as_percent_of_its_mean": 13}, "atoms_in_HSE06": {"orbital_that_takes_the_carrier": "By Löwdin's projections at x = 0.5 and one k-point, which can make like atoms differ, it has 68% on O2 (mostly p), 9% on O5 (mostly p) and 8% on O13 (mostly p), and 2% on the half of the atoms that is furthest from the defect.", "bonds_and_near_distances_that_change_most_Å_from_-1_to_-2": ["Zr1–O2 2.404 → 2.079", "O3–Al1 1.938 → 2.083", "O2–Y1 2.430 → 2.300", "Zr1–O14 2.307 → 2.435", "Zr1–O15 2.053 → 2.174", "Zr2–O13 2.262 → 2.154"], "columns": "atom | place at x = 0, in Å from the defect's middle | move to x = 1, in Å | moments at x = 0 and 1, in μB | Bader charges likewise", "nearest_atoms": ["Y1 | 0.27 -1.35 -1.40 | 0.00 0.05 0.10 | 0.01 0.00 | 2.27 2.27", "Al1 | -0.27 1.35 1.40 | 0.08 -0.17 -0.04 | 0.01 0.00 | 2.59 2.58", "O1 | -0.60 0.30 2.96 | -0.01 -0.02 0.01 | 0.01 0.00 | -1.47 -1.48", "O2 | 0.81 0.00 0.55 | 0.06 -0.18 0.07 | 0.77 0.00 | -0.95 -1.50", "O3 | -1.32 2.60 2.42 | 0.02 -0.02 -0.02 | 0.00 0.00 | -1.46 -1.44", "O4 | 1.21 2.26 2.27 | 0.04 -0.04 0.00 | 0.00 0.00 | -1.47 -1.47", "O6 | -0.95 2.57 -0.04 | 0.02 -0.04 -0.02 | 0.00 0.00 | -1.47 -1.46", "O7 | -0.66 0.37 -2.27 | -0.01 0.00 -0.01 | 0.00 0.00 | -1.38 -1.38", "O8 | -1.11 -2.45 -0.05 | -0.03 -0.02 0.00 | 0.00 0.00 | -1.39 -1.39", "O9 | 2.09 -0.31 -2.21 | 0.01 0.00 0.02 | 0.00 0.00 | -1.38 -1.39", "O10 | 1.42 -2.82 -2.69 | -0.01 0.02 0.01 | 0.00 0.00 | -1.40 -1.40", "O11 | 1.60 -2.67 -0.06 | -0.01 -0.06 0.01 | 0.00 0.00 | -1.40 -1.40", "O12 | -1.34 -2.46 -2.69 | 0.00 0.00 0.01 | 0.00 0.00 | -1.39 -1.39", "Zr1 | 2.65 -1.39 1.22 | -0.12 0.11 -0.04 | 0.00 0.00 | 2.72 2.72", "O13 | 3.37 0.29 0.39 | 0.14 0.01 -0.01 | 0.07 0.00 | -1.34 -1.37", "O14 | 4.23 -2.40 -0.13 | 0.00 -0.01 -0.03 | 0.00 0.00 | -1.39 -1.39", "O15 | 3.98 -2.40 2.41 | -0.01 0.03 -0.02 | 0.00 0.00 | -1.38 -1.40", "Zr2 | 5.25 1.29 1.15 | 0.02 -0.01 -0.01 | 0.00 0.00 | 2.73 2.73"]}, "curves_in_HSE06": {"columns": "x | Q in u½Å | the cell's energy in eV above its own minimum, of Al_Zr–Y_Hf(-1) | of Al_Zr–Y_Hf(-2). Brackets mark a point that the curve leaves out, as one charge's electrons are changing their state there or before it, and a dash one that wasn't obtained.", "points": ["-1.59 | -4.51 | 2.610 | 6.938", "-1.17 | -3.32 | 1.405 | 5.043", "-0.77 | -2.18 | 0.600 | 3.471", "-0.37 | -1.05 | 0.138 | 2.179", "0.00 | 0.00 | 0.000 | 1.226", "0.25 | 0.71 | 0.064 | 0.718", "0.50 | 1.42 | 0.257 | 0.334", "0.75 | 2.13 | 0.573 | 0.088", "1.00 | 2.83 | (0.970) | 0.000", "1.32 | 3.74 | (1.248) | 0.164", "1.60 | 4.54 | – | 0.628", "1.87 | 5.31 | – | 1.432", "2.14 | 6.07 | – | 2.637"]}, "host_crystal": {"primitive_cell_Å": ["0.0000 5.0511 0.0000", "-0.0077 0.0000 5.0781", "5.2654 0.0000 -0.0080"], "supercell_matrix": [[-2, 1, -1], [1, -2, -1], [-1, -2, 1]], "nearest_image_Å": 12.5, "means_over_directions_in_r²SCAN": {"optical_permittivity": 4.88, "static_permittivity": 23.6, "mean_longitudinal_optical_phonon_meV": 83}, "masses_of_one_band_and_valley_in_HSE06": {"electron": {"density_of_states": 1.8, "harmonic_mean": 1.8}, "hole": {"density_of_states": 2.5, "harmonic_mean": 1.7}}}, "notes_on_the_results": {"notes_with_values_in_HSE06_unless_they_name_another_method": ["Al_Zr–Y_Hf(-1) is never the lowest charge (a negative U), by at least 0.24 eV: 0 and -2 are equal at 1.50 eV from the valence band's edge."]}, "run_times": ["HSE06 relaxation and search for lower electronic states in our DFT code, 3 runs (144 atoms): 30 to 36 s each on one H100.", "HSE06 in our DFT code: both charges' relaxations, the points of both curves, and the searches for lower electronic states (144 atoms): 216 s on one H100.", "HSE06 relaxation of the perfect supercell, and band edges in the primitive cell, in our DFT code (144 atoms): 24 s on one H200.", "HSE06 electron–phonon couplings with the band edges in our DFT code (144 atoms): 151 s on one H100.", "DD-r²SCAN in our DFT code: both charges' relaxations, the points of both curves, and the searches for lower electronic states (144 atoms): 254 s on one H100.", "DD-r²SCAN relaxation of the perfect supercell, and band edges in the primitive cell, in our DFT code (144 atoms): 24 s on one H200.", "HISS in our DFT code: both charges' relaxations, the points of both curves, and the searches for lower electronic states (144 atoms): 324 s on one H100.", "HISS relaxation of the perfect supercell, and band edges in the primitive cell, in our DFT code (144 atoms): 34 s on one H200.", "r²SCAN in our DFT code: both charges' relaxations, the points of both curves, and the searches for lower electronic states (144 atoms): 818 s on 32 vCPUs (Intel Xeon 6975P-C).", "r²SCAN relaxation of the perfect supercell, and band edges in the primitive cell, in our DFT code (144 atoms): 17 s on 32 vCPUs (AMD EPYC)."]}